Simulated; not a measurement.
{"title": "The residual resistivity of CuAl2 (θ phase) with Nb on sites of Al, 11.9 for each 100 of all its sites, which is 18% of its Al sites", "composition, at.%": {"Cu": 33.3, "Al": 54.8, "Nb": 11.9}, "the perfect crystal": "CuAl2 (θ phase), I4/mcm (140)", "series": ["The residual resistivity of CuAl2 (θ phase) with Nb on sites of Al", "The residual resistivity of CuAl2 (θ phase) with defects, about 12 for each 100 of all the crystal's sites", "The residual resistivity of aluminides with Nb on sites of Al, about 12 for each 100 of all the crystal's sites"], "method": "The Kubo–Greenwood formula, summed by our own script on the levels and velocities of plane-wave PAW DFT in VASP 6.6.1, in r²SCAN, PBEsol and LDA, all on structures that PBEsol relaxed at 400 eV on 2×2×2 k-points. Each method has one self-consistent run on each cell, on 8 other inequivalent k-points, at 400 eV, with a Gaussian smearing of 0.1 eV and the PBE PAW datasets Al, Cu and Nb_pv. The runs have no spin, and no moments were tried. A periodic cell conducts perfectly by itself, so each one's conductivity, as a mean over directions, was summed with an added scattering rate η of 0.1 to 0.5 eV (a Lorentzian's half width), and fitted to 1/(ρ + aη) + cη. The result is the cells' mean ρ, and the extrapolation is our own. The atoms are at rest, so it leaves out phonons, as well as grain boundaries, surfaces, spin–orbit coupling and localisation beyond the cell.", "structures found by": "Three supercells of different shapes each had 70 Cu and 140 Al sites. In each, 25 random Al atoms were replaced by Nb. Each cell was shaken and relaxed on the learned potential PET-MAD, and PBEsol then relaxed its atoms and its cell. The disorder is frozen in, and wasn't annealed. We didn't calculate whether the crystal would hold so much, or would hold it in this form, so a real film may instead have other defects, clusters or a second phase.", "our tests": "We compared about 680 of our results with about 3 defects for each 100 sites, in PBEsol, with the dilute limit by another method and program, which they needn't match exactly. In hosts with ample carriers, about 530 defects with no spin gave a median of 0.99 times that limit, with four fifths between 0.78 and 1.22 times, and all between 0.3 and 2.5. Another 70 weak scatterers, whose limit is under 5 µΩ·cm, gave 0.8 to 2.3 times, and 34 that were run with spin 0.2 to 1.9. In semimetals and other hosts with few carriers, 46 gave 0.1 to 3.3 times. That leaves out the cases that we call unresolved and ten whose guests lay in another place, and no larger amount was compared. The functionals share these errors, so their spread is no bound on them.", "lab check": "This method narrowly passed its lab check on crystals. r²SCAN (or PBEsol, for three with moments) was off by a factor of 1.32 on average, where our limit for passing is 1.35, against the measured residual resistivities of 21 crystals with 2 to 26% of vacancies or solutes. It gave 0.6 to 1.3 times the measured value, but 3.5 times for one nitride whose perfect crystal is unstable. It put in the right order all ten pairs that differ only in amount, and whose measured values differ by over 20%. None had interstitials or exchanged atoms, and none was of NiAl, TiN, Ru, Mo, Rh or Ir.", "results": {"r²SCAN": {"the residual resistivity, in µΩ·cm": 126, "the same from each cell alone, µΩ·cm": [124, 129, 125], "the same from η of 0.2 to 0.6 eV, µΩ·cm": 126, "the same for the perfect crystal, which should give zero, µΩ·cm": 0.8, "states at the Fermi level, per eV and atom": 0.39, "the perfect crystal's states there": 0.29}, "PBEsol": {"the residual resistivity, in µΩ·cm": 120, "the same from each cell alone, µΩ·cm": [120, 122, 119], "the same from η of 0.2 to 0.6 eV, µΩ·cm": 120, "the same for the perfect crystal, which should give zero, µΩ·cm": 0.7, "states at the Fermi level, per eV and atom": 0.42, "the perfect crystal's states there": 0.31}, "LDA": {"the residual resistivity, in µΩ·cm": 119, "the same from each cell alone, µΩ·cm": [119, 121, 117], "the same from η of 0.2 to 0.6 eV, µΩ·cm": 119, "the same for the perfect crystal, which should give zero, µΩ·cm": 0.7, "states at the Fermi level, per eV and atom": 0.43, "the perfect crystal's states there": 0.31}}, "the methods' range, as % of their mean": 6, "the resistivity over the number of defects for each 100 of all the sites, µΩ·cm": {"r²SCAN": 11, "PBEsol": 10, "LDA": 10}, "each element's rough share of the states at the Fermi level within the atoms' spheres, in r²SCAN, %": {"Cu": 33, "Al": 17, "Nb": 51}, "the relaxed cells, in PBEsol": {"density, g/cm³": 5.35, "the perfect crystal's density, g/cm³": 4.49, "swelling over the perfect crystal with as many sites, % by volume (unsure by 0.5 points or more)": 0.8, "the largest principal strain of any cell against the perfect crystal, at equal volumes, % (unsure by up to 2 points)": 2.2, "rms move of the atoms from their sites, Å": 0.23, "shortest and typical distance from an atom of the first element to the nearest of the second, Å": {"Nb–Nb": [2.58, 2.88], "Nb–Cu": [2.56, 2.66], "Nb–Al": [2.6, 2.72], "Cu–Cu": [2.35, 2.39], "Cu–Al": [2.37, 2.47], "Al–Al": [2.58, 2.73]}}, "the first cell": {"vectors, Å": [[-11.75, -6.033, 4.85], [-6.019, 12.318, -4.895], [-2.891, -9.123, -12.099]], "atoms, Å": [["Al", -16.73, -1.89, -9.82], ["Al", -15.93, -7.14, -7.21], ["Al", -15.59, -4.98, -9.8], ["Al", -16.64, -4.31, -7.36], ["Al", -13.72, 1.34, -12.18], ["Al", -12.77, -4.33, -9.61], ["Al", -12.69, -1.66, -12.09], ["Al", -13.85, -0.69, -9.72], ["Al", -9.88, -1.05, -12.02], ["Al", -9.87, 1.59, -14.65], ["Al", -10.79, 2.44, -12.21], ["Al", -12.61, -9.93, -4.89], ["Al", -13.06, -8.01, -7.29], ["Al", -13.81, -6.88, -4.83], ["Al", -9.56, -7.02, -7.23], ["Al", -9.82, -5.15, -9.62], ["Al", -11.1, -3.88, -7.28], ["Al", -7.98, 1.03, -12.21], ["Al", -7.01, -4.03, -9.71], ["Al", -7.11, -2.03, -12.23], ["Al", -8.15, -1.15, -9.66], ["Al", -7.84, -5.02, -7.2], ["Al", -12.6, 2.44, -9.65], ["Al", -6.52, -7.86, -7.22], ["Al", -7.74, -6.84, -4.77], ["Al", -5.11, -2.13, -9.63], ["Al", -3.82, -5.2, -9.6], ["Al", -4.83, -3.93, -7.25], ["Al", -10.62, -8.12, -4.8], ["Al", -15.66, -0.87, -7.32], ["Al", -15.68, 1.36, -9.92], ["Al", -16.74, 2.38, -7.39], ["Al", -13.95, 1.17, -7.3], ["Al", -12.81, -1.85, -7.12], ["Al", -10.65, 4.37, -9.68], ["Al", -9.77, 1.03, -9.6], ["Al", -10.79, 2.2, -7.24], ["Al", -13.56, -10.99, -2.37], ["Al", -6.76, 2.08, -9.81], ["Al", -7.77, 5.2, -10.02], ["Al", -9.62, -6.91, -2.49], ["Al", -9.87, -4.96, -4.89], ["Al", -10.97, -3.94, -2.57], ["Al", -7.99, 0.93, -7.31], ["Al", -6.76, -3.88, -4.81], ["Al", -6.95, -2.1, -7.33], ["Al", -8.1, -0.97, -4.96], ["Al", -16.89, -1.87, -4.85], ["Al", -3.93, -0.9, -7.34], ["Al", -15.74, -5.04, -4.81], ["Al", -4.81, -2.0, -4.85], ["Al", -9.75, 5.22, -7.15], ["Al", -3.55, -5.03, -4.94], ["Al", -4.75, -3.87, -2.43], ["Al", -13.78, -4.99, -2.49], ["Al", -12.62, -8.07, -2.48], ["Al", -2.02, -0.81, -4.83], ["Al", -16.36, 4.58, -4.81], ["Al", -15.83, -1.07, -2.46], ["Al", -15.73, 1.62, -4.92], ["Al", -16.85, 2.4, -2.42], ["Al", -7.78, -4.98, -2.44], ["Al", -12.94, 1.97, -4.81], ["Al", -12.5, 4.34, -7.4], ["Al", -13.69, 5.47, -4.84], ["Al", -14.06, 1.02, -2.49], ["Al", -12.77, -3.99, -0.03], ["Al", -12.97, -1.99, -2.74], ["Al", -14.15, -0.93, 0.01], ["Al", -10.33, -1.29, -2.28], ["Al", -9.91, 0.99, -4.95], ["Al", -11.03, 2.18, -2.41], ["Al", -7.84, 7.29, -7.52], ["Al", -6.98, 1.81, -4.64], ["Al", -6.96, 4.51, -7.41], ["Al", -8.07, 5.06, -4.74], ["Al", -10.93, -1.92, 0.26], ["Al", -15.6, 5.27, -2.21], ["Al", -9.76, -4.95, 0.08], ["Al", -10.82, -3.76, 2.53], ["Al", -7.1, -4.14, 0.14], ["Al", -6.81, -2.13, -2.32], ["Al", -7.96, -0.91, 0.04], ["Al", -3.84, -0.99, -2.25], ["Al", -4.09, 1.08, -4.99], ["Al", -5.03, 1.96, -2.48], ["Al", -1.98, 1.08, -2.31], ["Al", -6.94, 8.0, -4.92], ["Al", -0.77, -1.94, -2.46], ["Al", -1.84, -0.82, -0.03], ["Al", -13.74, 7.3, -2.19], ["Al", -12.91, 2.19, 0.0], ["Al", -12.62, 4.35, -2.32], ["Al", -9.87, 4.9, -2.49], ["Al", -9.7, 7.23, -4.9], ["Al", -10.93, 8.49, -2.38], ["Al", -9.97, 0.92, -0.04], ["Al", -13.81, -6.98, -9.76], ["Al", -8.08, 6.97, -2.43], ["Al", -6.88, 1.84, -0.33], ["Al", -11.12, -4.05, -12.07], ["Al", -4.19, 4.97, -2.52], ["Al", -15.95, 1.27, 0.1], ["Al", -10.4, -8.03, -9.7], ["Al", -9.66, -11.04, -9.55], ["Al", -8.03, -5.24, -12.2], ["Al", -6.64, -10.12, -9.97], ["Al", -7.69, -7.04, -9.8], ["Al", -17.06, -8.14, -9.73], ["Al", -12.77, -1.97, 2.41], ["Al", -5.14, -3.93, -12.2], ["Al", -13.54, -10.79, -7.39], ["Al", -18.51, -3.93, -9.74], ["Al", -18.47, -1.71, -12.15], ["Al", -19.68, -0.8, -9.54], ["Cu", -17.81, -6.12, -8.51], ["Cu", -6.16, -0.17, -10.89], ["Cu", -14.48, -2.83, -10.85], ["Cu", -14.66, -2.9, -8.49], ["Cu", -11.56, 0.22, -13.39], ["Cu", -11.73, 0.43, -10.98], ["Cu", -14.92, -9.16, -6.05], ["Cu", -14.66, -8.99, -3.71], ["Cu", -11.69, -6.33, -8.45], ["Cu", -11.68, -6.26, -6.06], ["Cu", -9.01, -3.18, -10.91], ["Cu", -8.96, -3.2, -8.45], ["Cu", -8.47, -8.9, -6.0], ["Cu", -14.66, 3.31, -8.48], ["Cu", -5.88, -5.84, -8.44], ["Cu", -5.76, -5.85, -5.97], ["Cu", -17.61, 0.24, -8.54], ["Cu", -17.52, 0.32, -6.15], ["Cu", -15.03, -2.93, -6.13], ["Cu", -14.99, -3.03, -3.68], ["Cu", -11.95, 0.35, -8.54], ["Cu", -11.94, 0.23, -6.1], ["Cu", -8.79, 3.01, -10.87], ["Cu", -8.7, 3.15, -8.5], ["Cu", -11.72, -6.09, -3.63], ["Cu", -11.68, -6.0, -1.21], ["Cu", -8.8, -3.09, -6.03], ["Cu", -8.78, -2.96, -3.57], ["Cu", -5.99, -0.05, -8.55], ["Cu", -5.99, -0.16, -6.11], ["Cu", -5.63, -5.88, -3.6], ["Cu", -11.76, 6.49, -6.09], ["Cu", -2.89, -2.85, -6.11], ["Cu", -2.79, -2.91, -3.64], ["Cu", -17.55, 0.36, -3.76], ["Cu", -5.91, 6.23, -6.15], ["Cu", -14.47, 3.49, -6.11], ["Cu", -14.53, 3.42, -3.62], ["Cu", -14.74, -3.04, -1.27], ["Cu", -3.01, 2.97, -3.68], ["Cu", -11.9, 0.14, -3.55], ["Cu", -12.15, 0.02, -1.17], ["Cu", -8.64, 3.08, -6.11], ["Cu", -9.03, 2.91, -3.71], ["Cu", -11.69, -5.91, 1.23], ["Cu", -11.6, -5.88, 3.58], ["Cu", -8.97, -3.01, -1.18], ["Cu", -8.88, -2.91, 1.26], ["Cu", -5.95, -0.19, -3.68], ["Cu", -5.93, -0.16, -1.27], ["Cu", -8.71, 9.3, -6.08], ["Cu", -8.67, 9.17, -3.64], ["Cu", -14.81, 3.09, -1.26], ["Cu", -17.75, -5.99, -10.87], ["Cu", -11.7, 6.39, -3.66], ["Cu", -11.58, 6.35, -1.24], ["Cu", -12.1, 0.11, 1.19], ["Cu", -14.96, -8.96, -8.53], ["Cu", -8.96, 2.82, -1.21], ["Cu", -11.66, -6.29, -10.9], ["Cu", -6.08, 6.1, -3.66], ["Cu", -9.02, -3.08, -13.29], ["Cu", -11.64, -11.98, -8.46], ["Cu", -11.79, -11.97, -6.02], ["Cu", -8.7, -9.18, -10.95], ["Cu", -8.41, -8.97, -8.46], ["Cu", -2.98, 3.17, -1.28], ["Cu", -5.93, -5.85, -10.94], ["Cu", -8.64, 3.34, -15.82], ["Cu", -8.67, 3.16, -13.31], ["Nb", -4.84, -7.97, -9.72], ["Nb", -13.97, -5.26, -7.2], ["Nb", -11.17, -2.03, -9.69], ["Nb", -9.72, 5.32, -12.1], ["Nb", -12.83, -3.97, -5.0], ["Nb", -14.2, -0.65, -4.87], ["Nb", -9.93, -0.97, -7.39], ["Nb", -18.21, -2.15, -7.33], ["Nb", -10.98, -2.01, -4.91], ["Nb", -5.54, 2.25, -7.16], ["Nb", -18.3, 2.74, -5.0], ["Nb", -11.19, 3.99, -4.97], ["Nb", -8.38, 0.47, -2.55], ["Nb", -5.28, 3.91, -4.95], ["Nb", -16.69, -3.81, -12.1], ["Nb", -5.06, -2.46, 0.05], ["Nb", -13.87, -5.1, -12.11], ["Nb", -12.54, -9.65, -9.65], ["Nb", -6.96, 3.93, -2.41], ["Nb", -17.07, 4.1, 0.02], ["Nb", -8.5, -0.68, -14.56], ["Nb", -15.57, -0.63, -12.03], ["Nb", -10.86, -9.61, -7.3], ["Nb", -3.75, 0.98, -0.11], ["Nb", -3.6, -6.79, -12.01]]}, "run_times": ["relaxations with the learned potential PET-MAD, and not DFT, 4 runs (210 atoms): 43 to 66 s each on 4 vCPUs (AMD EPYC, Intel Xeon).", "PBEsol relaxation, in VASP, 6 runs (210 atoms): 405 to 6,800 s each on 32 vCPUs (AMD EPYC, Intel Xeon).", "r²SCAN single point with optical matrix elements, in VASP, 6 runs (210 atoms): 1,344 to 6,236 s each on 32 vCPUs (AMD EPYC, Intel Xeon).", "PBEsol single point with optical matrix elements, in VASP, 6 runs (210 atoms): 1,406 to 4,502 s each on 32 vCPUs (AMD EPYC, Intel Xeon).", "LDA single point with optical matrix elements, in VASP, 6 runs (210 atoms): 1,351 to 3,508 s each on 32 vCPUs (AMD EPYC)."]}